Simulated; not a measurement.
{"formula": "CaFeO3", "space_group": "Imma", "property": "magnetic ground state among collinear orders", "method": {"name": "r²SCAN+U (U = 2.5 eV on Fe)", "program": "dft", "known_error": "On oxides and halides with a U in our tests, it told rightly whether a magnet has a net moment or is an antiferromagnet in 158 of 184, missed measured ordered moments by 0.3 μB on average, and gave an order to 10 of 11 that really have none. Its competing phases and elements may have used any of our builds. Put on one zero, their energies agreed within 0.13 meV per atom in nine of ten, but about one magnetic run in fifty ended in another state."}, "notes": ["The moments are spins alone, and a site's is that within a sphere whose radius is about 0.4 of its atom's shortest bond.", "A label such as O1 counts that element's sites, in the structure's order.", "The polarisation is averaged over about 0.1 eV."], "caution": "Some of these results are doubtful; see the notes after them.", "values": {"magnetic_order": "ferromagnetic", "kind_of_order_is_decided_in_this_method": true, "net_moment_μB_per_formula_unit": 4.0, "magnetisation_T": 0.87, "site_moments_μB": {"Fe": 3.48, "O1": 0.06, "O2": 0.06}, "spin_polarisation_at_fermi_level_percent": 100, "whole_band_gap_of_the_insulating_spin_eV": 1.4, "list_of_orders": [{"order": "parallel spins", "energy_meV_per_magnetic_atom": 0}, {"order": "spins opposed in half of the Fe–Fe pairs at 3.75 Å, none at 3.78 Å and none at 5.38 Å", "energy_meV_per_magnetic_atom": 16.4}, {"order": "spins opposed in none of the Fe–Fe pairs at 3.75 Å, half at 3.78 Å and none at 5.38 Å", "energy_meV_per_magnetic_atom": 57}, {"order": "spins opposed in all of the Fe–Fe pairs at 3.75 Å, none at 3.78 Å and none at 5.38 Å", "energy_meV_per_magnetic_atom": 74}, {"order": "spins opposed in all of the Fe–Fe pairs at 3.75 Å, all at 3.78 Å and none at 5.38 Å", "energy_meV_per_magnetic_atom": 362}]}, "measured": ["Measured on CaFeO3 (Pnma): ordered moment 3.5 μB (for Fe, the larger of two Fe moments, in a spiral model, at 15 K, by neutron diffraction, on a powder)."], "structure": {"cell": {"a": 5.317, "b": 7.501, "c": 5.377}, "sites": [["Ca", "4e", 0, 0.25, 0.4916], ["Fe", "4a", 0, 0, 0], ["O", "4e", 0, 0.25, 0.9247], ["O", "8g", 0.25, 0.041, 0.25]], "relaxed_in": "r²SCAN+U (U = 2.5 eV on Fe)", "starting_structure": "a calculated one from the Alexandria database"}, "ground_state": {"method": "r²SCAN+U", "program": "dft", "energy_above_hull_meV_per_atom": 9}, "notes_on_the_results": {"notes": ["By their coarse meshes of k-points, the list's energies can be several meV off.", "The crystal lies 9 meV per atom above another structure of this formula, one from the Materials Project in space group Pnma.", "The pairs that O bridges at over 140° are Fe–O–Fe at 3.75 Å (156°) and 3.78 Å (162°).", "This is the lowest state found from ten collinear starts. The list's distances and energies, per Fe, are from rougher runs with fewer k-points, on the structure relaxed from parallel spins. With the two compared states relaxed and with the full k-points, the best other state lies 13.1 meV per Fe higher. The best other state turns over less often than the simplest orders do, as with two layers up and two down, or unevenly, as with one spin in four. Against parallel spins, the lowest of the simplest lies at +72 meV per Fe with the full k-points. The list leaves out further states, from +84 up.", "The electrons with a U may settle in several states, and this is the lowest that a search found in this cell.", "It is a half-metal, with its gap in the minority spin.", "The crystal comes out as a metal with its U, which suits insulators: a U favours moments, and an order of charges or orbitals that would open a gap can be missed."]}}